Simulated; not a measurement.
{"formula": "C16H20CoO10", "space_group": "P-1", "property": "lattice thermal conductivity", "of": {"temperature_K": 300}, "method": {"name": "harmonic phonons by finite displacements in r²SCAN+rVV10", "program": "Our DFT code for the forces and phonopy 4.13 for the interpolation, with our own scripts for the force constants and sums", "known_error": "In our tests of r²SCAN, 11 of 136 crystals with a measured structure had an imaginary mode, and in 7 crystals whose lowest mode was at 20i to 73i cm⁻¹, VASP's lay within 9 cm⁻¹ of it."}, "notes": ["Wavevectors q are in the reciprocal axes of the conventional cell.", "The remaining notes are on the crystal's structure and ground state.", "Without a U, the gap in r²SCAN+rVV10 of a compound with moments on an open d shell can be several times too narrow.", "r²SCAN+rVV10 can choose the wrong magnetic order, or give one to a crystal that really has none."], "caution": "The crystal's structure or ground state is in some doubt; see the notes after the results.", "structure": {"cell": {"a": 4.84, "b": 5.475, "c": 15.139, "alpha": 86.7, "beta": 82.87, "gamma": 85.51}, "sites": [["Co", "1a", 0, 0, 0], ["H", "2i", 0.0603, 0.6721, 0.4033], ["H", "2i", 0.0851, 0.3072, 0.3026], ["H", "2i", 0.2561, 0.6297, 0.9418], ["H", "2i", 0.2272, 0.2783, 0.7182], ["H", "2i", 0.2418, 0.292, 0.8742], ["H", "2i", 0.2833, 0.6296, 0.5026], ["H", "2i", 0.3471, 0.4584, 0.2311], ["H", "2i", 0.442, 0.7095, 1.0144], ["H", "2i", 0.4682, 0.064, 0.8813], ["H", "2i", 0.4342, 0.4199, 0.3764], ["C", "2i", 0.0766, 0.1626, 0.6009], ["C", "2i", 0.0858, 0.9844, 0.5373], ["C", "2i", 0.0789, 0.2635, 0.1636], ["C", "2i", 0.2395, 0.1369, 0.6702], ["C", "2i", 0.2356, 0.29, 0.2428], ["C", "2i", 0.2672, 0.7761, 0.5484], ["C", "2i", 0.4208, 0.9282, 0.6788], ["C", "2i", 0.4322, 0.7465, 0.6176], ["O", "2i", 0.1375, 0.5972, 0.8412], ["O", "2i", 0.1791, 0.1054, 0.1084], ["O", "2i", 0.2536, 0.6776, 0.0039], ["O", "2i", 0.316, 0.1632, 0.9141], ["O", "2i", 0.4258, 0.0822, 0.2517]], "relaxed_in": "r²SCAN+rVV10", "starting_structure": "a measured one from the Crystallography Open Database"}, "values": {"conductivity_W_per_m_K": null}, "ground_state": {"method": "r²SCAN+rVV10", "program": "our DFT code", "energy_above_hull_meV_per_atom": 157, "magnetic_order": "ferromagnetic", "kind_of_order_is_decided_in_this_method": false}, "notes_on_the_results": {"notes": ["No conductivity was calculated, since the Boltzmann equation needs every phonon to be real.", "There are imaginary modes at 4 of the 8 wavevectors that were calculated. The lowest calculated mode is 42i cm⁻¹ at q = (1/2, 1/2, 1/2). It has 75% of its kinetic energy on C and 23% on H. H moves furthest. So the crystal would distort at 0 K, unless zero-point motion prevents it. Heat can make such a structure stable, which harmonic phonons can't show.", "The remaining notes are on the crystal's structure and ground state.", "Its volume ends 6% smaller than in the measured structure from which it began. The calculation leaves out thermal and zero-point expansion.", "The magnetic order is undecided, since the lowest states are too close to rank with confidence.", "The gap depends on the order: in r²SCAN+rVV10 and on the same k-points, another state, with opposed spins and no net moment, has a gap that is 0.06 eV wider."]}, "run_times": {"this_property": ["Our DFT code, r²SCAN+rVV10 single point, 649 runs (spin-polarised): from 80 s (47 atoms, 96 k-points) to 11 min (94 atoms, 48 k-points) on 16 vCPUs, summing to 47 h.", "Our DFT code, PBEsol+U single point, 2 runs (47 atoms, 24 k-points, spin-polarised): 18 to 20 s each on 16 vCPUs (Intel Xeon).", "Our DFT code, PBEsol+U search for the lowest filling of the orbitals (47 atoms, 9 k-points, spin-polarised, light settings): 5.7 min on 4 vCPUs (Intel Xeon).", "Our DFT code, PBEsol+U relaxation, 3 runs (47 atoms, spin-polarised): from 35 s (24 k-points, 2 steps) to 1.9 min (24 k-points, 19 steps) on 16 vCPUs (Intel Xeon), summing to 3.8 min.", "Our DFT code, PBEsol+U single point with band energies, 2 runs (47 atoms, 96 k-points, spin-polarised): 47 s (bands at 45 k-points) and 70 s (bands at 101 k-points) on 16 vCPUs (Intel Xeon).", "Our DFT code, PBEsol+U DFPT permittivity and Born charges with their ground state (47 atoms, 40 k-points, further k-points of its own for the field's response, spin-polarised): 8.3 min on 16 vCPUs (Intel Xeon).", "phonopy, phonon spectrum and thermal properties from given force constants (47 atoms): 95 s on 4 vCPUs (Intel Xeon).", "phonopy, phonon density of states from given force constants (47 atoms): 16 s on 4 vCPUs (Intel Xeon).", "Together these used 757 vCPU-hours."]}}